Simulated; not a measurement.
{"formula": "V4C3As", "space_group": "P6_3/mmc", "property": "plasma frequency and Fermi velocity", "method": {"name": "r²SCAN", "program": "The DFT code and BoltzTraP2 26.3.1", "known_error": "In our tests on 28 metals, its plasma frequencies missed the measured ones by 13% in the median and were mostly too high, most of all in the magnets Fe and FeSn, at 1.7 and 2.6 times the measured."}, "notes": ["BoltzTraP2 interpolated the bands from 704 irreducible k-points. The sums over the Fermi surface are at 300 K, without spin–orbit coupling. The plasma frequency is Drude's, unscreened. All electrons are taken to have one mean free path λ, which isn't calculated. Correlations that make electrons heavier are left out."], "structure": {"cell": {"a": 2.995, "c": 21.177}, "sites": [["V", "4e", 0, 0, 0.1624], ["V", "4f", "1/3", "2/3", 0.0576], ["C", "2a", 0, 0, 0], ["C", "4f", "1/3", "2/3", 0.6131], ["As", "2c", "1/3", "2/3", 0.25]], "relaxed_in": "r²SCAN", "starting_structure": "a calculated one from the Open Quantum Materials Database"}, "values": {"plasma_frequency_eV": 3.06, "rms_fermi_velocity_1e5_m_per_s": 2.45, "resistivity_times_mean_free_path_1e-16_ohm_m2": 14.0, "lowest_plasma_frequency_eV": 2.94, "highest_plasma_frequency_eV": 3.13, "resistivity_times_mean_free_path_along_best_axis_1e-16_ohm_m2": 14.0, "resistivity_times_mean_free_path_along_worst_axis_1e-16_ohm_m2": 14.0}, "ground_state": {"method": "r²SCAN", "program": "dft", "energy_above_hull_meV_per_atom": 66, "magnetic_order": "none"}, "notes_on_the_results": {"notes": ["The plasma frequency is 3.13 eV in the ab plane and 2.94 along c, with a root mean square of 3.06. On their own k-mesh, these sums have 0.61 states per eV and atom at the Fermi level."]}, "run_times": {"this_property": ["r²SCAN single point with band energies, 7 runs (16 atoms, 338 k-points): from 10 s (bands at 60 k-points) to 57 s (bands at 320 k-points) on 16 vCPUs (Intel Xeon), summing to 3.2 min.", "BoltzTraP2, band interpolation and Boltzmann transport, 4 runs (16 atoms): from 4 s (10 bands, 156 irreducible k-points) to 10 s (9 bands, 704 irreducible k-points) on 4 vCPUs (AMD EPYC), summing to 25 s.", "Together these used 53 vCPU-minutes."]}}